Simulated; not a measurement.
{"formula": "La2MoTe3O12", "space_group": "Pnma", "property": "band gap", "method": {"name": "HSE06, without phonons or spin–orbit coupling, but for the values that name the coupling", "program": "dft"}, "notes": ["HSE06's band edges were sought on its k-mesh, at points where the ground state's bands lie at or near their edges, and where its own levels pointed to a narrower gap. So a place that symmetry doesn't fix is usually taken from those bands, and is only rough.", "The change that spin–orbit coupling makes to the gap is from HSE06 made self-consistent with it.", "Coordinates of k are in the reciprocal axes of the conventional cell."], "values": {"band_gap_eV": 4.84, "gap_type": "indirect, but nearly direct", "valence_top_at": "zone-boundary point k = (0, 0.5, 0.5)", "conduction_bottom_at": "near k = (0.09, 0, 0)", "least_direct_gap_eV": 4.86, "least_direct_gap_at": "near k = (0.09, 0, 0)", "band_gap_with_spin_orbit_eV": 4.82, "least_direct_gap_with_spin_orbit_eV": 4.84}, "structure": {"cell": {"a": 7.378, "b": 11.71, "c": 13.64}, "sites": [["La", "8d", 0.0944, 0.084, 0.1303], ["Mo", "4c", 0.3566, 0.25, 0.5952], ["Te", "4c", 0.0345, 0.25, 0.3801], ["Te", "8d", 0.1563, 0.5446, 0.3785], ["O", "4c", 0.0126, 0.25, 0.2433], ["O", "4c", 0.1215, 0.25, 0.5834], ["O", "4c", 0.2886, 0.25, 0.0873], ["O", "4c", 0.4503, 0.25, 0.4737], ["O", "8d", 0.0246, 0.5684, 0.6003], ["O", "8d", 0.0719, 0.6274, 0.1609], ["O", "8d", 0.1764, -0.0024, 0.9725], ["O", "8d", 0.2271, 0.5406, 0.7813]], "relaxed_in": "r²SCAN", "starting_structure": "a measured one from the Crystallography Open Database"}, "ground_state": {"method": "r²SCAN", "program": "dft", "energy_above_hull_meV_per_atom": 0, "band_gap_eV": 3.97, "band_gap_with_spin_orbit_eV": 3.95, "magnetic_order": "none"}, "notes_on_the_results": {"on_the_method": {"known_error": "In our tests on 35 oxides of early transition metals to which it gave over 4 eV, HSE06's gap was always wider than the measured one, mostly an edge of absorption, by 1.0 eV on average."}}, "run_times": {"this_property": ["HSE06 single point with band energies, 2 runs (72 atoms, 4 k-points): 55 s (bands at 3 k-points) and 83 s (bands at 8 k-points) on 32 vCPUs (AMD EPYC).", "HSE06+SOC single point with band energies (72 atoms, 4 k-points, bands at 3 k-points): 8.8 min on 32 vCPUs (AMD EPYC).", "Together these used 5.9 vCPU-hours."]}}